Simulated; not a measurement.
{"formula": "Sr6ScAl(BO3)6", "space_group": "R-3", "property": "dielectric response", "method": {"name": "r²SCAN perturbation theory, at 0 K", "program": "dft", "known_error": "In our tests against measurements, in r²SCAN, electronic permittivities under 5, in transition metals' compounds, were typically 10% off (4 crystals), and static ones under 20 were 4% off (85, mostly measured at room temperature)."}, "notes": ["The indices and the reflectance, at normal incidence, hold well below the gap and above the vibrations, and the polarisability is by Clausius and Mossotti's relation. A single permittivity is a mean over directions, and the single index and the reflectance follow from the mean electronic permittivity. The principal indices are listed lowest first, and the birefringence is their spread.", "Tensors have x along a and y in the plane of a and b, and a Born tensor is that of the atom at its site's listed position, with a row for each direction of the field. An element's sites are numbered in the structure's order.", "The listed frequencies are harmonic, at Γ and transverse, with each degenerate set given once. Stability away from Γ wasn't calculated.", "The remaining notes are on the crystal's structure and ground state.", "The gap in r²SCAN is typically 20 to 30% too narrow, by our tests."], "structure": {"cell": {"a": 12.04, "c": 9.002}, "sites": [["Sr", "18f", 0.0401, 0.4727, 0.305], ["Sc", "3a", 0, 0, 0], ["Al", "3b", 0, 0, 0.5], ["B", "18f", 0.056, 0.1864, 0.2388], ["O", "18f", 0.0108, 0.2643, 0.1914], ["O", "18f", 0.0279, 0.8754, 0.1428], ["O", "18f", 0.0439, 0.1501, 0.3862]], "relaxed_in": "r²SCAN", "starting_structure": "a calculated one from the Materials Cloud three-dimensional crystals database, as copied in the data set Massive Atomic Diversity"}, "values": {"static_permittivity": 10.1, "electronic_permittivity": 3.07, "ionic_permittivity": 7.03, "refractive_index": 1.75, "principal_refractive_indices": [1.747, 1.747, 1.765], "birefringence": 0.018, "reflectance_below_the_gap": 0.075, "electronic_polarisability_Å3_per_formula_unit": 36.7, "static_permittivity_tensor": [[9.92, 0, 0], [0, 9.92, 0], [0, 0, 10.5]], "electronic_permittivity_tensor": [[3.05, 0, 0], [0, 3.05, 0], [0, 0, 3.12]], "born_charges_e": [{"site": "Sr", "mean": 2.52, "tensor": [[2.63, 0.2, 0.08], [0.19, 2.57, 0.08], [0.1, 0.01, 2.35]]}, {"site": "Sc", "mean": 3.7, "tensor": [[3.42, -0.29, 0], [0.29, 3.42, 0], [0, 0, 4.26]]}, {"site": "Al", "mean": 3.17, "tensor": [[2.99, -0.06, 0], [0.06, 2.99, 0], [0, 0, 3.53]]}, {"site": "B", "mean": 2.06, "tensor": [[2.03, -0.82, -0.18], [-1.0, 1.55, -0.24], [-0.33, -0.32, 2.6]]}, {"site": "O1", "mean": -1.86, "tensor": [[-2.04, 0.43, -0.15], [0.58, -1.94, 0.22], [-0.11, 0.2, -1.6]]}, {"site": "O2", "mean": -1.97, "tensor": [[-2.09, 0.03, -0.49], [-0.05, -1.74, -0.02], [-0.53, 0.02, -2.09]]}, {"site": "O3", "mean": -1.89, "tensor": [[-1.58, 0.11, -0.11], [0.1, -1.53, 0.34], [-0.08, 0.38, -2.55]]}], "infrared_active_frequencies_cm-1": [107, 113, 135, 146, 175, 186, 197, 204, 232, 243, 246, 263, 273, 315, 329, 358, 360, 384, 411, 453, 587, 598, 614, 632, 746, 751, 931, 942, 1220, 1233, 1301, 1301], "permittivity_that_each_adds": [0.37, 0.45, 0.45, 0.57, 0.24, 0.39, 0.02, 1.73, 0.45, 0.12, 0.13, 0.08, 0.1, 0.25, 0.04, 0.22, 0.22, 0.28, 0.1, 0.23, 0.03, 0.0, 0.0, 0.01, 0.14, 0.01, 0.0, 0.0, 0.17, 0.12, 0.02, 0.08], "other_optical_frequencies_cm-1": [105, 109, 125, 139, 153, 170, 175, 210, 220, 228, 250, 250, 268, 309, 328, 344, 355, 451, 585, 599, 612, 619, 760, 767, 934, 950, 1212, 1278, 1286, 1338], "highest_polar_longitudinal_frequency_cm-1": 1359}, "ground_state": {"method": "r²SCAN", "program": "dft", "energy_above_hull_meV_per_atom": 0, "magnetic_order": "none"}, "notes_on_the_results": {"notes": ["Of the 7.03 that the ions add to the mean permittivity, 1.73 comes from the vibration at 204 cm⁻¹ (kinetic energy 47% Sr and 42% O) and 0.57 from that at 146 cm⁻¹ (53% Sr and 32% O). The lowest vibration that adds 0.1 or more is at 107 cm⁻¹ (88% Sr), and adds 0.37. The polar vibrations' mean frequency, weighted by what each adds and taken over inverse squares, is 185 cm⁻¹.", "The lowest optical vibration's kinetic energy is 94% Sr, and the highest one's 68% B and 32% O.", "The structure's symmetry forbids piezoelectricity."]}, "run_times": {"this_property": ["r²SCAN DFPT Γ-point phonons, permittivity and Born charges with their ground state (32 atoms, 3×3×3 k-mesh, further k-points of its own for the field's response): 55 s on 16 vCPUs (AMD EPYC)."]}}